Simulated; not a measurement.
{"formula": "Sr2Ag4AuGa3", "space_group": "P-4m2", "property": "Bader charges", "method": {"name": "r²SCAN, with Bader's analysis of the density", "program": "our DFT code", "known_error": "In our tests on over 100 crystals, our DFT code's and VASP's mean charges of an element differed by 0.01 e in the median, and by about 0.3 e at most, in perchlorates, where our DFT code's match a calculation with all the electrons."}, "notes": ["Sites are numbered by element in the order of the structure's list, and are given only where an element's atoms differ by 0.05 e or more.", "A Bader charge is not an oxidation state: in a salt it's usually smaller, and in an alloy it also counts how the atoms share the space.", "Our own script averages the atoms' charges, and gives any maximum of the density on a bond between two like atoms of a non-metal or metalloid to those atoms.", "Electrons between the atoms, as in an electride, count as an atom's unless the density has a maximum there.", "The values leave out spin–orbit coupling."], "structure": {"cell": {"a": 4.517, "c": 10.88}, "sites": [["Sr", "2g", 0, 0.5, 0.2544], ["Ag", "1a", 0, 0, 0], ["Ag", "1b", 0.5, 0.5, 0], ["Ag", "2g", 0, 0.5, 0.6422], ["Au", "1c", 0.5, 0.5, 0.5], ["Ga", "1d", 0, 0, 0.5], ["Ga", "2g", 0, 0.5, 0.8781]], "relaxed_in": "r²SCAN", "starting_structure": "a calculated one from the Alexandria database"}, "values": {"mean_charges_e": {"Sr": 1.43, "Ag": -0.52, "Au": -0.71, "Ga": -0.03}, "charges_of_unlike_sites_e": {"Ga1": 0.02, "Ga2": -0.05}, "mean_basin_volumes_Å3": {"Sr": 19.8, "Ag": 23.7, "Au": 26.2, "Ga": 20.5}}, "ground_state": {"method": "r²SCAN", "program": "our DFT code", "energy_above_hull_meV_per_atom": 90, "magnetic_order": "none"}, "run_times": {"this_property": ["Our DFT code, r²SCAN single point with Bader charges (10 atoms, 384 k-points): 65 s on 4 vCPUs (Intel Xeon)."]}}